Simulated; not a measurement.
{"formula": "Mg0.875Cu0.125WO4", "space_group": "P2/c", "property": "random alloy", "of": {"alloy": "Mg1-xCuxWO4", "x": 0.125}, "method": {"name": "r²SCAN on a special quasirandom cell of 96 atoms, at 0 K and without the entropy of mixing; the gap is HSE06's without spin–orbit coupling, from that cell's highest filled level to its lowest empty one", "program": "The DFT code, and icet 4.0 for the arrangement", "known_error": "In our tests on nine magnetic oxides of copper, HSE06's gap was always wider than the measured one, by 1.4 eV on average."}, "notes": ["The gap is that of one small arrangement, whose outermost levels may lie on a few atoms, so it can differ in a larger cell.", "In our tests two codes' mixing energies differed by up to 1.3 meV per atom, which here would be 0.07 eV in the interaction parameter.", "Without a U, r²SCAN's gap in a compound with moments on an open d shell can be several times too narrow, or missing.", "r²SCAN can choose the wrong magnetic order for an end member, or give one to a crystal that really has none.", "The cell holds only 2 Cu atoms, so it is a rough stand-in for a random alloy.", "The distances are means over each shared site's 6 nearest atoms.", "The formation energy is relative to hcp Mg, fcc Cu, bcc W and O₂ molecules."], "structure": {"cell": {"a": 4.679, "b": 5.702, "c": 4.912, "beta": 90.83}, "sites": [[{"Mg": 0.875, "Cu": 0.125}, "2e", 0, 0.1709, 0.25], ["W", "2f", 0.5, 0.6819, 0.25], ["O", "4g", 0.2425, 0.1242, 0.5967], ["O", "4g", 0.2839, 0.3926, 0.0629]], "relaxed_in": "r²SCAN", "starting_structure": "one between the relaxed MgWO4 and CuWO4, both begun in the structure of MgWO4, which is a measured one from the Crystallography Open Database"}, "values": {"band_gap_eV": 3.39, "mixing_energy_meV_per_atom": 3.2, "interaction_parameter_eV_per_shared_site": 0.176, "formation_energy_eV_per_atom": -2.544, "net_spin_moment_μB_per_atom": 0.0, "mean_sizes_of_spin_moments_in_atomic_spheres_μB": {"Cu": 0.7}, "density_g_per_cm3": 7.02, "volume_Å3_per_atom": 10.92, "volume_above_vegards_law_percent": -0.4, "mean_nearest_neighbour_distances_Å": {"Mg–O": 2.1, "Cu–O": 2.08}}, "ground_state": {"method": "r²SCAN", "program": "dft", "energy_above_hull_meV_per_atom": 3}, "notes_on_the_results": {"notes": ["The cell's spins were started in the antiferromagnetic order that was found for CuWO4. No other start was tried, so a lower state may exist, and a real alloy's spins may be disordered. The mixing energy is taken from each end member's own lowest state, which for MgWO4 has no moments.", "The structure is the supercell's average, in MgWO4's symmetry, and the atoms lie up to 0.09 Å from its sites. A learned potential took the relaxation's first steps, and DFT finished it."]}, "run_times": {"this_property": ["r²SCAN single point, 3 runs (12 atoms): from 8 s (300 k-points) to 19 s (72 k-points, spin-polarised) on 4 vCPUs, summing to 39 s.", "r²SCAN relaxation (12 atoms, 72 k-points, 7 steps): 10 s on 4 vCPUs (Intel Xeon 6975P-C).", "r²SCAN single point with band energies, 3 runs (12 atoms, 72 k-points): from 5 s (bands at 30 k-points) to 30 s (bands at 163 k-points) on 4 vCPUs, summing to 40 s.", "r²SCAN+SOC single point with band energies (12 atoms, 48 k-points, bands at 14 k-points): 18 s on 4 vCPUs (Intel Xeon Platinum 8488C).", "The learned potential PET-MAD, first guess at the structure, which DFT may not use (12 atoms): 11 s on 4 vCPUs (AMD EPYC).", "r²SCAN single point, 7 runs (12 atoms): from 7 s (90 k-points, light settings) to 12 s (120 k-points, spin-polarised, light settings) on 4 vCPUs (AMD EPYC), summing to 68 s.", "r²SCAN single point, 20 runs (spin-polarised): from 8 s (24 atoms, 45 k-points, light settings) to 5.5 min (96 atoms, 48 k-points) on 16 vCPUs (AMD EPYC), summing to 9.9 min.", "r²SCAN relaxation, 6 runs (spin-polarised): from 16 s (12 atoms, 144 k-points, 8 steps) to 4.0 min (96 atoms, 12 k-points, 8 steps) on 16 vCPUs (AMD EPYC), summing to 7.7 min.", "r²SCAN single point with band energies, 5 runs (spin-polarised): from 22 s (24 atoms, 144 k-points, bands at 15 k-points) to 12 min (96 atoms, 48 k-points, bands at 119 k-points) on 16 vCPUs (AMD EPYC), summing to 20 min.", "The learned potential PET-OMat, relaxations of the shaken end members, with the choice of their supercell (96 atoms): 86 s on 4 vCPUs (Intel Xeon).", "icet and the learned potential PET-OMat, search for a special quasirandom structure, and its relaxation to start DFT from (96 atoms): 61 s on 4 vCPUs (Intel Xeon).", "HSE06 single point (96 atoms, 8 k-points, spin-polarised): 3.7 min on 32 vCPUs (AMD EPYC).", "Together these used 12 vCPU-hours.", "Of these, the runs added for a random alloy's supercell (methods run: r²SCAN, a learned potential, HSE06) used 12 vCPU-hours.", "A calculation may also rest on runs that weren't added for it.", "Its runs, timed or not, include those on its pure end members."]}}